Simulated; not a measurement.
{"formula": "Nb12RuSn3", "space_group": "Pmmm", "property": "electric field gradients and quadrupole couplings", "method": {"name": "r²SCAN", "program": "dft", "known_error": "In our tests on 74 crystals, 83 quadrupole couplings of various elements lay typically 10% from the measured ones, and within 25% four times in five, though small ones can be far off."}, "notes": ["The gradients are for atoms at rest. Vzz is the tensor's principal value of largest size. A coupling is the size of eQVzz/h, for the isotope's tabulated quadrupole moment Q (Stone, IAEA, INDC(NDS)-0833, 2021). A site's number counts its element's sites in the structure's order.", "Spin–orbit coupling is left out, which can move the gradients at and beside Sn. In our tests it moved some heavy elements' by next to nothing, and Bi's in Bi₂Se₃ by over half."], "caution": "Some of these results are doubtful; see the notes after them.", "structure": {"cell": {"a": 5.252, "b": 5.255, "c": 10.556}, "sites": [["Nb", "2m", 0, 0.2572, 0], ["Nb", "2n", 0, 0.2435, 0.5], ["Nb", "2s", 0.5, 0, 0.1159], ["Nb", "2s", 0.5, 0, 0.37], ["Nb", "4x", 0.2559, 0.5, 0.2413], ["Ru", "1f", 0.5, 0.5, 0], ["Sn", "1h", 0.5, 0.5, 0.5], ["Sn", "2q", 0, 0, 0.2505]], "relaxed_in": "r²SCAN", "starting_structure": "a calculated one from the Alexandria database"}, "values": {"sites": {"Nb1": {"Vzz_1e21_V_per_m2": -6.56, "asymmetry": 0.13, "Vzz_axis": "along a", "isotope": "93Nb", "quadrupole_coupling_size_MHz": 50.8, "highest_NQR_line_MHz": 8.45}, "Nb2": {"Vzz_1e21_V_per_m2": 8.32, "asymmetry": 0.26, "Vzz_axis": "along b (towards a neighbouring Nb)", "isotope": "93Nb", "quadrupole_coupling_size_MHz": 64.4, "highest_NQR_line_MHz": 10.7}, "Nb3": {"Vzz_1e21_V_per_m2": 11.6, "asymmetry": 0.72, "Vzz_axis": "along c (towards a neighbouring Nb)", "isotope": "93Nb", "quadrupole_coupling_size_MHz": 89.8, "highest_NQR_line_MHz": 14.3}, "Nb4": {"Vzz_1e21_V_per_m2": 0.72, "asymmetry": 0.76, "Vzz_axis": "along c (towards a neighbouring Nb)", "isotope": "93Nb", "quadrupole_coupling_size_MHz": 5.6, "highest_NQR_line_MHz": 0.889}, "Nb5": {"Vzz_1e21_V_per_m2": 7.18, "asymmetry": 0.47, "Vzz_axis": "along a (towards a neighbouring Nb)", "isotope": "93Nb", "quadrupole_coupling_size_MHz": 55.6, "highest_NQR_line_MHz": 9.1}, "Ru": {"Vzz_1e21_V_per_m2": -1.13, "asymmetry": 0.09, "isotope": "101Ru", "quadrupole_coupling_size_MHz": 12.6, "highest_NQR_line_MHz": 3.77}, "Sn1": {"Vzz_1e21_V_per_m2": 3.31, "asymmetry": 0.05}, "Sn2": {"Vzz_1e21_V_per_m2": 0.17, "asymmetry": 0.22}}}, "ground_state": {"method": "r²SCAN", "program": "dft", "energy_above_hull_meV_per_atom": 4, "magnetic_order": "none"}, "notes_on_the_results": {"notes": ["At Nb4, a coarser mesh of k-points changes the gradient by 5%.", "By Löwdin's projections, Nb2's d orbitals hold 4.41 electrons, and dxy + dx²−y² − (dxz + dyz)/2 − dz² is −0.11, with z along the axis of Vzz; Nb3's d orbitals hold 4.36 electrons, and dxy + dx²−y² − (dxz + dyz)/2 − dz² is −0.27, with z along the axis of Vzz; Nb5's d orbitals hold 4.36 electrons, and dxy + dx²−y² − (dxz + dyz)/2 − dz² is −0.17, with z along the axis of Vzz. These counts move charge from anions to cations, so they compare only between sites with like neighbours, and to about 0.03 electron. A positive imbalance makes Vzz more positive, but uneven p orbitals, which aren't counted, often outweigh it.", "At Ru, Sn1 and Sn2, a coarser mesh of k-points may change the gradient by up to a quarter, or by 0.04 × 10²¹ V/m² where it is small."]}, "run_times": {"this_property": ["r²SCAN single point with electric field gradients, 2 runs (16 atoms): 16 s (294 k-points) and 24 s (648 k-points) on 16 vCPUs (AMD EPYC).", "r²SCAN single point (16 atoms, 294 k-points): 24 s on 16 vCPUs (AMD EPYC).", "Together these used 17 vCPU-minutes."]}}